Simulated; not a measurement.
{"formula": "K2LaPaSe4", "space_group": "P2/m", "property": "band gap", "method": {"name": "HSE06, without phonons or spin–orbit coupling", "program": "dft", "known_error": "In our tests HSE06 left no gap in two magnets that are measured to have one of about 1 eV or more."}, "notes": ["The calculation keeps the crystal's symmetry, so it could miss a gap that needs orbitals or charges to order, or atoms to pair.", "The remaining notes are on the crystal's structure and ground state.", "Few compounds of Pa have been made, so a missing competing phase is likelier than usual.", "A partly filled 5f shell has several states in r²SCAN, and a calculation can end in one that is up to 0.1 eV per atom above the lowest, with another gap and another ranking of the magnetic orders.", "r²SCAN puts the filled 5f levels of protactinium too high and the empty ones too low, which can close a gap, and then makes its magnetic order unreliable.", "r²SCAN+rVV10 can give a metal moments that are too large, or that the real one lacks, and can choose the wrong order."], "caution": "The crystal's structure or ground state is in some doubt; see the notes after the results.", "structure": {"cell": {"a": 7.504, "b": 4.299, "c": 7.989, "beta": 108.1}, "sites": [["K", "1a", 0, 0, 0], ["K", "1e", 0.5, 0.5, 0], ["La", "1f", 0, 0.5, 0.5], ["Pa", "1g", 0.5, 0, 0.5], ["Se", "2m", 0.2477, 0, 0.7179], ["Se", "2n", 0.2691, 0.5, 0.2852]], "relaxed_in": "r²SCAN+rVV10", "starting_structure": "a calculated one from the Alexandria database"}, "values": {"band_gap_eV": 0.0}, "ground_state": {"method": "r²SCAN+rVV10", "program": "dft", "energy_above_hull_meV_per_atom": 31, "band_gap_eV": 0.0, "band_gap_with_spin_orbit_eV": 0.0, "magnetic_order": "ferromagnetic", "kind_of_order_is_decided_in_this_method": false}, "notes_on_the_results": {"notes": ["It isn't counted as a half-metal in HSE06: the minority spin has a gap of 3.06 eV, but the Fermi level lies at or beyond its upper edge.", "The remaining notes are on the crystal's structure and ground state.", "The ground state's moments on protactinium are the spins alone, without the orbital moments that spin–orbit coupling brings. The real moments on protactinium, and their order, may be quite different, or they may vanish.", "The magnetic order is undecided, since the states that were compared may fill their orbitals differently.", "Spin–orbit coupling takes the ground state's density of states at the Fermi level from 0.34 to 0.49 per eV per atom."]}, "run_times": {"this_property": ["HSE06 single point with band energies, 2 runs (8 atoms, 72 k-points, bands at 6 k-points, spin-polarised): 12 to 22 min each on 16 vCPUs (Intel Xeon).", "PBEsol+U single point, 4 runs (8 atoms, 12 k-points, spin-polarised): 19 s to 2.3 min each on 4 vCPUs (Intel Xeon), summing to 4.4 min.", "PBEsol+U search for the lowest filling of the orbitals (8 atoms, 12 k-points, spin-polarised, light settings): 62 s on 4 vCPUs (Intel Xeon).", "Together these used 9.3 vCPU-hours."]}}